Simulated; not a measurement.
{"formula": "KBS2O8", "space_group": "P4/ncc", "property": "refractive index and optical absorption", "method": {"name": "r²SCAN by independent particles, moved to HSE06's gap, without excitons, local fields, phonons or spin–orbit coupling", "program": "dft", "known_error": "In our tests on 54 crystals with direct gaps over 1.2 eV, it missed the refractive index measured below the gap by 3% on average, while Abbe numbers were about a quarter too high, and absorption near the edge was often only half the measured."}, "notes": ["The onsets share the error of HSE06's gap. In our tests on 19 crystals other than halides to which it gave over 6 eV, HSE06 missed the measured gap, mostly an edge of absorption, by 0.65 eV on average, and was usually too narrow.", "The remaining notes are on the crystal's structure and ground state.", "The gap in r²SCAN is typically 20 to 30% too narrow, by our tests."], "structure": {"origin_choice": 2, "cell": {"a": 9.002, "c": 7.438}, "sites": [["K", "4c", 0.25, 0.25, 0.0654], ["B", "4b", 0.75, 0.25, 0], ["S", "8f", 0.0944, 0.9056, 0.25], ["O", "16g", 0.049, 0.1217, 0.8257], ["O", "16g", 0.118, 0.7188, 0.8905]], "relaxed_in": "r²SCAN", "starting_structure": "a calculated one from the Materials Project"}, "values": {"refractive_index_at_long_wavelengths": 1.57, "electronic_permittivity": 2.47, "refractive_index_at_589_nm": 1.58, "refractive_index_at_589_nm_by_polarisation": {"across c": 1.59, "along c": 1.57}, "birefringence_at_long_wavelengths": 0.014, "birefringence_at_589_nm": 0.014, "abbe_number": 91, "onset_of_direct_absorption_at_1_per_μm_eV": 9.67, "onset_above_band_gap_eV": 1.13, "onset_of_direct_absorption_at_10_per_μm_eV": 10.03, "direct_absorption_at_589_nm_per_μm": 0, "efficiency_of_an_ideal_solar_cell_0.5_μm_thick_by_direct_absorption_percent": 0.0}, "ground_state": {"method": "r²SCAN", "program": "dft", "energy_above_hull_meV_per_atom": 0, "magnetic_order": "none"}, "notes_on_the_results": {"notes": ["Every transition is moved up by 1.24 eV, which makes the least direct gap 8.53 eV, as in HSE06. That is also its band gap.", "The transition across r²SCAN's least direct gap, at Γ, is forbidden or nearly so: its Kane energy 2|p|²/m is under 0.01 eV. The first transition at that point whose mean Kane energy is 1 eV or more lies 1.63 eV higher.", "Direct absorption that is under 1 per μm, but can still matter in a thick piece, begins at the least direct gap of 8.53 eV.", "The polarisations' onsets lie close together: their spread, from where one reaches 1 per μm to where all do, is 0.05 eV.", "Up to 16 eV, the mean ε₂, smoothed by 0.1 eV, has peaks of 4.2 at 11.2 eV, 4.5 at 11.9 eV and 2.5 at 13.4 eV."]}, "run_times": {"this_property": ["HSE06 single point with band energies (48 atoms, 8 k-points, bands at 2 k-points): 44 s on 16 vCPUs (AMD EPYC).", "r²SCAN single point with independent-particle optics (48 atoms, 36 k-points, 152 empty bands, k·p interpolation between the k-points): 18 min on 4 vCPUs (AMD EPYC).", "r²SCAN single point with independent-particle optics (48 atoms, 36 k-points, 1 k-point for the optics, 101 empty bands): 12 s on 16 vCPUs (AMD EPYC).", "Together these used 87 vCPU-minutes."]}}